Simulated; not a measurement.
{"step": "Ti(C2H4)Br3* → TiBr3* + C2H4*", "face": "γ-TiAl(110)", "about": "Part of a network of reactions for the thermal atomic layer deposition of TiAl on itself. The slab was cut from the crystal at rev-vdW-DF2's lattice (a = 2.808, c = 4.064 Å), and is 8.4 Å thick, with its lowest 57% of atoms held and Al outermost. Its indices are those of the usual four-atom cell, whose a is √2 times that one. In rev-vdW-DF2 it had the lowest surface energy, by only 1 to 3%, of 8 endings of 5 low-index faces that aren't polar, each in its smallest cell, at chemical potentials midway between those of the film's equilibria with its two neighbouring solids. In rev-vdW-DF2's tests of this slab with Cl, CO and an adatom, a finer k-mesh than the energies' moved an energy of adsorption by up to 0.02 eV (1.3%), a wider cell (where the site was the same) by 0.02 eV (1.4%), and more held layers by 0.09 eV (6.0%), where the percentages are of those energies' mean size. The film is taken to be this form of the crystal, though it may grow in another, or be amorphous. The clean slab has no moment in rev-vdW-DF2, but r²SCAN+rVV10 has a magnetic state that is 5 meV an atom lower, which isn't used.", "method": "Plane-wave PAW DFT in our DFT code. rev-vdW-DF2 made the structures and vibrations, from starts that learned potentials proposed, and r²SCAN+rVV10, optB88-vdW and RPBE are single points on those structures. optB88-vdW is close kin to rev-vdW-DF2, so their agreement shows little, and RPBE has no dispersion, so it binds large fragments too weakly. A star marks what is adsorbed. Each fragment is alone in its cell on a clean face, where a film that grows is crowded and rough. Energies are electronic, with no zero-point energy unless they say so. The slab is Al48Ti36, with its lowest 48 atoms held, in a cell of 1.37 nm² by 25 Å, with a dipole correction. Its k-mesh is 2×2 shifted for structures and 3×3 for energies, which are extrapolated from a Gaussian smearing of 0.2 eV. Each energy had a search for lower electronic states. rev-vdW-DF2's also tested for a magnet, and the other methods have spin only where it found one. Wavenumbers are with the slab held still, so by the reduced mass the stretch of a bond to one of its atoms is too low, by up to about half where that atom is much the lighter. Reactants and products are each at their lowest found, and apart, from runs that aren't among those timed here. Atoms count as bonded within 1.22 times the sum of their covalent radii plus 0.1 Å, and hollows of different stacking aren't told apart.", "search": "The learned potential PET-MAD began 32 scans, and refined the lowest, which it also tried at 24 other places. Another learned potential climbed from 32 copies of the lowest tops. DFT tried 3 of the lowest paths, and a lower one may exist. Moves between sites and conformers are taken to be faster than the step. One calculator jumped between all these structures, which is the likely cause of any warning on its trajectory's energy.", "known_errors": ["Against 15 barriers of small molecules on Ru, Rh, Ir and NiAl, derived from measurements (three are those of functionals that match molecular beams, one of them RPBE), the mean absolute error was 0.41 eV (46% of the mean size) in rev-vdW-DF2, 0.50 (55%) in r²SCAN+rVV10, 0.35 (39%) in optB88-vdW and 0.16 (18%) in RPBE. On average rev-vdW-DF2 put the 7 from the gas 0.56 eV (77%) too low, the 5 splittings on the surface 0.29 eV (31%) too low and the 3 recombinations 0.28 eV (22%) too high. In rev-vdW-DF2, 29 differences between them of over 0.2 eV (0.87 on average) were 58% off, and 86% had the right sign. So rev-vdW-DF2 missed our pass mark (0.2 eV and 25%, with differences under 50% off and 85% right in sign). RPBE met it. Trends between faces are barely tested. No measured case had a halogen, a precursor or a large ligand, or was on Mo or a silicide.", "In all 26 whole reactions that were checked against tabulated enthalpies (of metal halides, carbonyls and RuO₄), all four methods put the way from the gaseous precursor to the film too far uphill, by a mean 1.6 to 1.9 eV a molecule (47% to 57% of the mean size). Their spread doesn't show this error, and how it's shared among the steps is unknown.", "A random 162 steps were searched again on PET-MAD alone, about three times as hard and from another seed. In rev-vdW-DF2 its top was over 0.1 eV lower (about 14% of a typical barrier) in 24, and that much higher in 11. Only 10 of the lower ones were converged saddles that lead to the products, and those were at most 0.5 eV lower.", "As a test of the program alone, VASP made r²SCAN+rVV10 single points on the same structures for 1099 steps of smaller fragments without spin. Its barriers differed from our DFT code's by a mean 0.004 eV (0.6% of their mean size), and by at most 0.03."], "outcome": "The top is a saddle that was converged on DFT's forces, with a negative curvature along its mode. DFT relaxations from its two sides gave the structures before and after it. Those could stop at 0.05 eV/Å, so either may be a shelf and no true minimum.", "top_above_the_reactants_eV": {"rev-vdW-DF2": 0.54, "r²SCAN+rVV10": 0.64, "optB88-vdW": 0.52, "RPBE": 0.5, "range": "0.14 eV, 25% of their mean size (0.12 eV without RPBE)"}, "reaction_energy_eV": {"rev-vdW-DF2": 0.45, "r²SCAN+rVV10": 0.46, "optB88-vdW": 0.54, "RPBE": 0.51, "range": "0.09 eV, 18% of their mean size (0.09 eV without RPBE)", "signs": "agree"}, "rates": {"about": "By transition-state theory, at kT/h over the highest in free energy of the top and the two sides, with no tunnelling, diffusion or count of equivalent paths. Where two fragments meet, a constant is per site, and is to be multiplied by both coverages. The adsorbate's atoms vibrate harmonically on a rigid slab, with imaginary modes and those under 50 cm⁻¹ raised to that, which understates the entropy of what is loosely bound.", "°C": [200, 300, 400], "forward": {"rev-vdW-DF2_zero_point_change_to_the_top_eV": -0.02, "rev-vdW-DF2_prefactor_over_the_top_at_300_°C_per_s": "1.2e+13", "log10_rate_constant_per_s": {"rev-vdW-DF2": [7.5, 8.5, 9.2], "r²SCAN+rVV10": [6.4, 7.6, 8.5], "optB88-vdW": [7.7, 8.7, 9.4], "RPBE": [7.9, 8.8, 9.5], "range": [1.5, 1.2, 1.0], "range_without_RPBE": [1.3, 1.1, 0.9]}}, "backward": {"rev-vdW-DF2_zero_point_change_to_the_top_eV": 0.02, "rev-vdW-DF2_prefactor_over_the_top_at_300_°C_per_s": "6.0e+12", "log10_rate_constant_per_s": {"rev-vdW-DF2": [11.6, 11.8, 12.0], "r²SCAN+rVV10": [10.6, 11.0, 11.3], "optB88-vdW": [12.7, 12.8, 12.8], "RPBE": [12.7, 12.7, 12.8], "range": [2.1, 1.8, 1.5], "range_without_RPBE": [2.1, 1.8, 1.5]}}}, "in_rev-vdW-DF2": {"apart": {"Ti(C2H4)Br3*": "Ti to 4 Al and 1 Ti; Br to 1 Al (×3); C to 1 Al (×2)", "TiBr3*": "Ti to 4 Al and 1 Ti; Br to 1 Al (×3)", "C2H4*": "C to 1 Al and 1 Ti; C to 1 Al and 2 Ti; H to 1 Ti"}, "along_the_path": {"before": {"eV_against_the_top_on_the_structures_mesh": -0.55, "parting_Ti1–C8_Å": 2.4, "bonded": "Ti to 4 Al and 1 Ti; Br to 1 Al (×3); C to 1 Al (×2)"}, "top": {"eV_against_the_top_on_the_structures_mesh": 0.0, "parting_Ti1–C8_Å": 3.83, "bonded": "Ti to 4 Al and 1 Ti; Br to 1 Al (×3); C to 1 Al (×2)"}, "after": {"eV_against_the_top_on_the_structures_mesh": -0.08, "parting_Ti1–C8_Å": 4.07, "bonded": "Ti to 4 Al and 1 Ti; Br to 1 Al (×3); C to 1 Al (×2); H to 1 Ti"}}, "at_the_top": {"bonds_to_the_slab_Å": {"Ti1–Ti(s)": [2.69], "Ti1–Al(s)": [2.83, 2.92, 2.94, 2.98], "Br2–Al(s)": [2.55], "Br3–Al(s)": [2.6], "Br4–Al(s)": [2.69], "C5–Al(s)": [1.99], "C8–Al(s)": [2.06]}, "own_bonds_Å": {"Ti1–Br2": 2.57, "Ti1–Br3": 2.54, "Ti1–Br4": 2.49, "C5–C8": 1.53}, "bader_charge_e": -2.22, "bader_charges_e": {"Ti1": 1.11, "Br2": -0.69, "Br3": -0.68, "Br4": -0.65, "C5": -0.64, "C8": -0.64}, "work_function_eV": {"clean": 4.29, "with_it": 4.61}, "d_band_centre_of_the_bonded_atoms_when_clean_eV": 1.13, "largest_move_of_a_slab_atom_Å": 0.35, "wavenumbers_cm-1": "53i 34 48 54 71 82 91 104 114 128 154 194 219 232 277 387 463 519 592 913 943 963 1066 1169 1366 1376 2850 2909 2915 2985", "structure_Å": "Ti1 0.00 0.00 1.51; Br2 -1.62 -1.68 2.57; Br3 1.99 -1.08 2.65; Br4 -1.15 1.91 2.61; C5 2.22 3.74 2.04; H6 1.24 3.57 2.51; H7 2.81 4.40 2.69; C8 2.94 2.44 1.71; H9 2.97 1.68 2.52; H10 4.00 2.65 1.46; Ti(s) 0.04 0.12 -1.18; Al(s) 2.22 -1.26 0.06; Al(s) -2.07 -1.29 0.08; Al(s) 2.15 1.47 0.07; Al(s) -2.01 1.57 0.08; Al(s) 1.93 4.53 0.23"}}, "doubts": ["Some of these results are doubtful; see the notes after them."], "notes_on_the_results": {"doubts": ["TiBr3* has a moment, but r²SCAN+rVV10 would make the whole slab a magnet. So that method ran without spin, and its energy includes rev-vdW-DF2's change with spin, of -0.00 eV.", "TiBr3* has a moment in RPBE that differs from rev-vdW-DF2's by over 2 μB, so that energy may include the slab's own magnetism."]}, "run_times": ["a search for a fragment's poses with the learned potential PET-MAD (94 atoms): 689 s on 16 vCPUs (Intel Xeon).", "a search for a step's saddles with the learned potential PET-MAD (94 atoms): 1,940 s on 16 vCPUs (AMD EPYC).", "rev-vdW-DF2 search for a saddle and its ends in our DFT code, with the learned potential PET-MAD choosing the steps, 2 runs (94 atoms): 1,386 to 1,593 s each on 16 vCPUs (Intel Xeon).", "rev-vdW-DF2 relaxation of a slab in our DFT code (84 atoms): 24 s on 16 vCPUs (AMD EPYC).", "rev-vdW-DF2 single point on a slab in our DFT code, with a search for lower electronic states, 3 runs (84 to 94 atoms): 22 to 1,462 s each on 16 vCPUs (AMD EPYC, Intel Xeon).", "r²SCAN+rVV10 single point on a slab in our DFT code, with a search for lower electronic states, 2 runs (84 to 94 atoms): 85 to 236 s each on 16 vCPUs (AMD EPYC, Intel Xeon).", "optB88-vdW single point on a slab in our DFT code, with a search for lower electronic states, 2 runs (84 to 94 atoms): 35 to 57 s each on 16 vCPUs (AMD EPYC).", "RPBE single point on a slab in our DFT code, with a search for lower electronic states, 2 runs (84 to 94 atoms): 26 to 50 s each on 16 vCPUs (AMD EPYC, Intel Xeon).", "searches for saddles and their ends with a learned potential, and not DFT (94 atoms): 37 s on one shared H100.", "rev-vdW-DF2 force constants of an adsorbate by finite differences in our DFT code, 2 runs (94 atoms): 379 to 420 s each on 16 vCPUs (AMD EPYC)."]}